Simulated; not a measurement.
{"formula": "NbTe3", "space_group": "Cmcm", "property": "optical response and colour of a metal", "method": {"name": "r²SCAN+rVV10", "program": "dft", "known_error": "In our tests on 21 metals, its reflectance near 633 nm missed the measured one by 4 percentage points in the median, but by 19 to 28 in copper, TiN and AuAl₂, and in an earlier test by 38 in VN."}, "notes": ["The spectrum is that of independent particles, without local fields or spin–orbit coupling. The free electrons' damping isn't calculated, but taken as 0.1 eV. The transitions between bands are smeared by 0.1 eV, and their lifetimes, which would smooth peaks and dips, are left out.", "A reflectance is a flat surface's at normal incidence, and the colour is that of its mirror reflection in daylight. They and ε are means over polarisations. The film is free-standing and has that mean ε, and the sunlight is AM1.5G. The sphere is far smaller than the wavelength, and a value for a range is a mean over photon energy. The dip is the lowest clear local minimum from 390 to 750 nm, and its place is only rough.", "Local fields would change ε most for light polarised perpendicular to its layers.", "The lowest plasmon is taken as the first energy at which ε₁ rises through zero with an ε₂ under 2, or under 5 if that zero is sharp. The strongest peak of energy loss can lie far higher. Over 8 eV ε₁ often grazes zero, so the plasmon can be many eV wide, and another zero could have counted. Its energy hasn't been tested against measurement."], "structure": {"cell": {"a": 3.638, "b": 13.539, "c": 8.71}, "sites": [["Nb", "4c", 0, 0.238, 0.25], ["Te", "4c", 0, 0.5807, 0.25], ["Te", "8f", 0, 0.1488, 0.5649]], "relaxed_in": "r²SCAN+rVV10", "starting_structure": "a calculated one from the Alexandria database"}, "values": {"unscreened_plasma_energy_of_free_electrons_eV": 3.15, "least_unscreened_plasma_energy_over_polarisations_eV": 1.47, "polarisation_of_plasmon_and_onset": "along a", "lowest_plasmon_eV": 18.8, "interband_onset_eV": null, "reflectance_percent": {"450 nm": 48, "550 nm": 48, "633 nm": 45, "650 nm": 44}, "permittivity_at_633_nm": {"ε1": 15, "ε2": 18}, "dip_in_reflectance": {"wavelength_nm": 720, "reflectance_percent": 42}, "interband_ε2": {"0.5 eV": 11, "0.75 eV": 13, "1 eV": 16, "1.25 eV": 14, "1.5 eV": 15, "2 eV": 18, "3 eV": 15, "5 eV": 9.3}, "colour_CIELAB": {"L*": 75, "a*": -3, "b*": 0, "C*": 3}, "sunlight_absorbed_by_an_opaque_piece_percent": 53, "daylight_through_a_10_nm_film_percent": 21, "width_of_hyperbolic_range_eV": 0.36, "absorption_of_a_small_sphere_in_water_um2_per_um3": {"400 to 700 nm": 10, "700 to 1350 nm": 5.3}, "mean_interband_ε2_from_800_to_2500_nm": 14}, "ground_state": {"method": "r²SCAN+rVV10", "program": "dft", "energy_above_hull_meV_per_atom": 17, "magnetic_order": "none"}, "notes_on_the_results": {"notes": ["The free electrons' plasma energy is 3.15 eV (4.4 along a, 1.5 along b and 2.8 along c). The plasmon is given for light polarised along a, where the crystal conducts best. That polarisation's ε₁ first rises through zero at 1.12 eV, but with an ε₂ of 13 that is too damped to count as a plasmon. The lowest zero that is sharp, or has little loss, is the plasmon at 18.80 eV.", "Up to 8 eV, the mean ε₂ of the transitions between bands has local peaks of 17 at 1.0 eV and 22 at 2.4 eV. For light polarised along a, the ε₂ of the transitions between bands is already over 1 at 0.3 eV, the lowest energy that is looked at, so no onset is given. A clear window, in which it stays under 1 just above the plasmon, is looked for only where the plasmon lies under 5 eV.", "At 633 nm, by axis, ε is 9.6 + 18i along a, 10 + 8.1i along b and 25 + 27i along c. Depending on the polarisation, it reflects 46% along a, 35% along b and 55% along c, a contrast of 20 points.", "The absorption of a small sphere of it in water has no strong, clear peak between 0.5 and 5 eV, but rises to 53 μm² per μm³ by 5 eV. The sphere's plasmon needs ε₁ near −3.5 and a small ε₂.", "From 0.39 eV to 0.75 eV the crystal is hyperbolic: ε₁ is negative for one polarisation and positive for another, and in both larger in size than ε₂. The loss matters least at 0.48 eV, where ε is −58 + 36i along a, 17 + 11i along b and −6.6 + 12i along c. Its lower end is set by the positive ε₁, and just beyond it ε is 12 + 12i along b. Its upper end is set by the negative ε₁, and just beyond it ε is −17 + 17i along a."]}, "run_times": {"this_property": ["r²SCAN+rVV10 single point with independent-particle optics (8 atoms, 288 k-points, 70 empty bands): 30 min on 4 vCPUs (AMD EPYC)."]}}